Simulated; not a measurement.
{"formula": "Ca2B5", "space_group": "C2/c", "property": "optical response and colour of a metal", "method": {"name": "r²SCAN", "program": "dft", "known_error": "In our tests on 21 metals, its reflectance near 633 nm missed the measured one by 4 percentage points in the median, but by 19 to 28 in copper, TiN and AuAl₂, and in an earlier test by 38 in VN."}, "notes": ["The spectrum is that of independent particles, without local fields or spin–orbit coupling. The free electrons' damping isn't calculated, but taken as 0.1 eV. The transitions between bands are smeared by 0.1 eV, and their lifetimes, which would smooth peaks and dips, are left out.", "A reflectance is a flat surface's at normal incidence, and the colour is that of its mirror reflection in daylight. They and ε are means over polarisations. The film is free-standing and has that mean ε, and the sunlight is AM1.5G. The sphere is far smaller than the wavelength, and a value for a range is a mean over photon energy.", "The lowest plasmon is taken as the first energy at which ε₁ rises through zero with an ε₂ under 2, or under 5 if that zero is sharp. The strongest peak of energy loss can lie far higher."], "values": {"unscreened_plasma_energy_of_free_electrons_eV": 2.04, "least_unscreened_plasma_energy_over_polarisations_eV": 1.62, "polarisation_of_plasmon_and_onset": "in the direction in which the crystal conducts best", "lowest_plasmon_eV": 1.31, "interband_onset_eV": null, "width_of_clear_window_above_plasmon_eV": 0.0, "reflectance_percent": {"450 nm": 35, "550 nm": 37, "633 nm": 37, "650 nm": 36}, "permittivity_at_633_nm": {"ε1": 3.9, "ε2": 12}, "interband_ε2": {"0.5 eV": 37, "0.75 eV": 14, "1 eV": 6.9, "1.25 eV": 4.9, "1.5 eV": 8.4, "2 eV": 12, "3 eV": 5.5, "5 eV": 5.2}, "colour_CIELAB": {"L*": 67, "a*": -2, "b*": 3, "C*": 4}, "sunlight_absorbed_by_an_opaque_piece_percent": 60, "daylight_through_a_10_nm_film_percent": 41, "width_of_hyperbolic_range_eV": 0.07, "absorption_of_a_small_sphere_in_water_um2_per_um3": {"400 to 700 nm": 21, "700 to 1350 nm": 11}, "mean_interband_ε2_from_800_to_2500_nm": 12}, "structure": {"cell": {"a": 15.102, "b": 7.187, "c": 7.21, "beta": 109.92}, "sites": [["Ca", "8f", 0.118, 0.0568, 0.2134], ["Ca", "8f", 0.1182, 0.4324, 0.5931], ["B", "8f", 0.0445, 0.248, 0.8436], ["B", "8f", 0.1624, 0.2495, 0.9403], ["B", "8f", 0.2495, 0.1621, 0.5878], ["B", "8f", 0.2496, 0.2872, 0.1733], ["B", "8f", 0.2502, 0.4237, 0.963]], "relaxed_in": "r²SCAN", "starting_structure": "a guess, made by putting other elements into another crystal's structure, and relaxing or resizing it with learned potentials"}, "ground_state": {"method": "r²SCAN", "program": "dft", "energy_above_hull_meV_per_atom": 13, "magnetic_order": "none"}, "notes_on_the_results": {"notes": ["The free electrons' plasma energy is 2.04 eV (2.4 at 16° from c, 2.1 at 36° from a and 1.6 along b). The plasmon is given for light polarised in the direction in which the crystal conducts best. With the transitions between bands, the lowest plasmon lies at 1.31 eV, where that polarisation's ε₁ rises through zero and ε₂, with the free electrons' part, is 3.1. With such a loss a zero counts only if its width is under a fifth of its energy, and this one's width is 0.23 eV, which depends on the assumed damping.", "Up to 8 eV, the mean ε₂ of the transitions between bands has local peaks of 12 at 1.9 eV and 5.9 at 4.4 eV. For light polarised in the direction in which the crystal conducts best, the ε₂ of the transitions between bands is already over 1 at 0.3 eV, the lowest energy that is looked at, so no onset is given. It is over 1 at the plasmon, so no clear window, in which it would stay under 1, opens there.", "At 633 nm, by axis, ε is 2.8 + 21i at 43° from c, 4.0 + 6.2i at 23° from a and 4.9 + 7.7i along b. Depending on the polarisation, the reflectance runs from 26 to 53%, a contrast of 27 points.", "Between 0.5 and 5 eV, a small sphere of it in water absorbs with its most prominent peak at 1.21 eV, where its cross-section for each volume is 20 μm² per μm³ and ε is −3.7 + 3.0i for the polarisation that absorbs most. By 5 eV that cross-section has risen further, to 44. The sphere's plasmon needs ε₁ near −3.5 and a small ε₂.", "From 1.16 eV to 1.23 eV the crystal is hyperbolic: ε₁ is negative for one polarisation and positive for another, and in both larger in size than ε₂. The loss matters least at 1.21 eV, where ε is −3.8 + 3.0i at 26° from c and 9.6 + 7.7i at 45° from a. Its lower end is set by the positive ε₁, and just beyond it ε is 7.7 + 7.7i at 45° from a. Its upper end is set by the negative ε₁, and just beyond it ε is −2.7 + 3.0i at 26° from c."]}, "run_times": {"this_property": ["r²SCAN single point with independent-particle optics (28 atoms, 180 k-points, 90-point k-mesh for the optics, 226 bands, k·p interpolation between the k-points): 86 s on 16 vCPUs (AMD EPYC)."]}}